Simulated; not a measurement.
{"film": "amorphous Si₂N₂O", "guest": "Nb", "method": "Plane-wave PAW DFT in our DFT code, at Γ, in fixed periodic cells with one added atom of the guest. Many starts were proposed by a learned potential, and r²SCAN found every structure here, with a cutoff of 330 eV, coarse grids and a held total spin. Energies are single points at those structures, with a free spin and the program's search for lower electronic states, in r²SCAN, r²SCAN+rVV10 and PBEsol at 570 eV, and in HSE06 and DD-PBE0 at 510 eV. (The cutoffs are smooth, and the program's warnings quote their upper ends, 10% higher.) Another method may prefer another site, spin or path than r²SCAN's. DD-PBE0 is PBE0 with 1/ε∞ of exact exchange, here 0.3. A full shell with a wide gap was tested for a magnetic state only in r²SCAN. There is no spin–orbit coupling, and no thermal or zero-point term. A cell's highest filled and lowest empty Kohn–Sham levels are given where they lie at the guest, shifted for its images, which can put them outside the gap.", "cells": "The film is modelled by 6 periodic cells, with no surface, which were chosen from 32 for a low energy, a wide gap and few dangling bonds. First the learned potential PET-MAD-S 1.6 quenched 1 from the melt at a median rate of about 60 K/ps, with springs to keep hot anions from pairing; learned NEP potentials quenched 5 from the melt at a median rate of about 4 K/ps and a chosen density, with springs against gas molecules, and the learned PET-MAD-S 1.6 annealed those. r²SCAN, in an earlier build of our DFT code, then aged each by keeping whichever of over 100 local disturbances lowered it, and r²SCAN+rVV10 relaxed it to zero stress. This record uses 3 of them.", "check_against_measurements": "We found no measured energy of solution or charge level to check these against. Ten ions' bonds in silica, two silicate glasses and As₂Se₃ were a mean of 3.7% from those in X-ray absorption, and mostly too long, which missed our mark of 3%. The measured ions have compensating charges nearby, which these lack, and six are in a glass of another composition.", "known_errors": "Cells scatter by a median 0.14 eV, and in 10 trials another seed's first search moved the stablest energy by a mean of 0.15 eV (each about 6% of a typical one), and at worst by 0.65 eV. In cells four times as large, 9 energies at charge +1 moved by a mean of 0.02 eV (about 1%), 16 at +2 by 0.10 eV (2%), and 10 at higher charges by 0.25 eV (5%), and at worst by 0.53 eV. About a tenth of charged sites have a potential that is centred away from the guest, and can be further off. VASP's r²SCAN, at the same structures, differed from 21 energies of solution by a mean of 0.04 eV (1.5%). A search twice as hard found a site over 0.1 eV lower for 16 of 81 charges, and ended that much higher for 3. Real films have rarer and deeper sites, and other defects, than a few small cells do, and their density may differ.", "film_alone": {"atoms_in_a_cell": {"N": 44, "O": 22, "Si": 44}, "density_g_per_cm3": 2.84, "r²SCAN_permittivity_at_Γ_as_a_median_of_three_cells": {"static": 6.3, "optical": 3.3}, "gap_at_Γ_eV": {"r²SCAN": 3.74, "r²SCAN+rVV10": 3.68, "PBEsol": 3.19, "HSE06": 4.68, "DD-PBE0": 5.89}, "flaws_summed_over_these_cells": {"O with 3 bonds": 1, "Si with 5 bonds": 1, "N with 4 bonds": 1, "N with 2 bonds": 1}}, "definitions": "An energy of solution is that of moving one atom from its own crystal (bcc Nb, relaxed in each semilocal method on a dense mesh), or from the vacuum, to the lowest site found in a cell. Any electrons go to or from the middle of that method's gap. A real contact sets another Fermi level, and each eV higher adds the charge × 1 eV, so a negative energy needn't mean that the metal dissolves. A charge is the whole cell's, and needn't be the guest's oxidation state. Its images are corrected by Kumagai and Oba's scheme. Charges from 0 to +3 were tried. A learned potential relaxed over 100 starts in a cell, in its voids and its bonds, and at each charge r²SCAN relaxed the lowest few and some others. In cell 1 r²SCAN also started from low sites found there for Sr. The guest replaces no atom, so a slow reaction with the film could end lower. A charge has values only if r²SCAN leaves no loose electron, hole or spin in the film in at least half of the cells, though the film's own bonds may take up or give a pair of electrons. A level under 0 or over the gap lies in a band. Two of the film's atoms count as bonded up to 0.33 Å over their covalent radii's sum, unless both are Si, Ge, B or P and they share two or more N, O or C neighbours. A bond is listed as broken or made only if their distance also changes by over 0.5 Å, and a metal's contacts with metals, Si or Ge aren't listed.", "stablest_charge_at_mid-gap": {"r²SCAN": "+1", "r²SCAN+rVV10": "+1", "PBEsol": "+1", "HSE06": "+1", "DD-PBE0": "+1"}, "its_mean_energy_of_solution_eV": {"from_its_crystal": {"r²SCAN": 1.54, "r²SCAN+rVV10": 1.39, "PBEsol": 1.76}, "from_the_free_atom": {"r²SCAN": -4.88, "r²SCAN+rVV10": -5.38, "PBEsol": -5.94, "HSE06": -4.81, "DD-PBE0": -4.82}}, "references'_moments_μB": {"the_free_atom": 5.0}, "mean_charge_levels_over_the_valence_edge_eV": {"r²SCAN": {"+3/+2": 0.19, "+2/+1": 0.66, "+1/0": 2.08}, "r²SCAN+rVV10": {"+3/+2": 0.18, "+2/+1": 0.66, "+1/0": 2.06}, "PBEsol": {"+3/+2": 0.08, "+2/+1": 0.48, "+1/0": 1.92}, "HSE06": {"+3/+2": 0.84, "+2/+1": 1.19, "+1/0": 2.78}, "DD-PBE0": {"+3/+2": 1.48, "+2/+1": 1.79, "+1/0": 3.43}}, "methods_agree_on": {"the_stablest_charge": true, "the_sign_from_its_crystal": true, "the_sign_from_the_free_atom": true}, "by_charge": {"0": {"mean_from_its_crystal_eV": {"r²SCAN": 1.75, "r²SCAN+rVV10": 1.61, "PBEsol": 2.1}, "mean_from_the_free_atom_eV": {"r²SCAN": -4.67, "r²SCAN+rVV10": -5.15, "PBEsol": -5.61, "HSE06": -4.37, "DD-PBE0": -4.33}, "r²SCAN_lowest_sites": {"cell 1": {"from_its_crystal_eV": 2.66, "film's_bonds_changed": {"broken": {"Si–N": 3}}, "neighbours_Å": "N 1.96, N 2.06, N 2.14, O 2.26, Si 2.61", "guest's_Bader_charge_e": 1.97, "cell's_moment_μB": 1.0, "guest's_Hirshfeld_moment_μB": 0.81, "highest_filled_level": {"over_the_film's_valence_edge_eV": 1.87, "share_on_the_guest": 0.66}, "lowest_empty_level": {"over_the_film's_valence_edge_eV": 2.91, "share_on_the_guest": 0.57}, "atoms_within_3.6_Å_of_the_guest_xyz": "N 0.25 1.85 -0.60; N 1.91 0.46 0.62; N -1.66 -0.59 1.22; O -1.27 -0.41 -1.82; Si 1.79 -0.87 -1.69; Si 1.70 2.17 0.29; N -2.53 1.60 -0.31; Si -2.90 0.52 1.06; O 0.15 -0.39 3.14; Si -1.33 -1.06 2.83; Si -2.56 0.82 -1.94; Si -0.67 -1.36 -3.12; Si 3.23 -0.11 1.52; N 1.01 -1.09 -3.26"}, "cell 2": {"from_its_crystal_eV": 1.5, "film's_bonds_changed": {"broken": {"Si–N": 1, "Si–O": 3}, "made": {"Si–Si": 1}}, "neighbours_Å": "O 1.90, O 1.96, N 2.10, N 2.86", "cell's_moment_μB": 3.0, "guest's_Hirshfeld_moment_μB": 1.71, "lowest_empty_level": {"over_the_film's_valence_edge_eV": 2.98, "share_on_the_guest": 0.64}, "atoms_within_3.6_Å_of_the_guest_xyz": "O -0.07 -0.96 1.64; O 0.04 0.23 -1.95; N 2.01 -0.57 -0.20; N -2.65 0.65 -0.86; Si 2.78 0.14 -1.51; Si 0.63 -0.85 -3.00; O 0.62 -2.28 -2.20; N -1.08 3.07 -0.09; Si -0.38 -2.35 2.46; N 2.43 1.86 -1.54; Si 3.11 -1.11 0.97; N -2.75 -0.79 1.95; Si -3.44 -0.25 0.46; Si -2.59 2.34 -0.54"}, "cell 3": {"from_its_crystal_eV": 1.1, "film's_bonds_changed": {"broken": {"Si–N": 4, "Si–O": 2}, "made": {"Si–N": 2, "Si–O": 2, "Si–Si": 1}}, "neighbours_Å": "N 1.95, N 2.01, N 2.02, Si 2.60, N 2.66", "cell's_moment_μB": 1.0, "guest's_Hirshfeld_moment_μB": 0.77, "highest_filled_level": {"over_the_film's_valence_edge_eV": 1.34, "share_on_the_guest": 0.63}, "lowest_empty_level": {"over_the_film's_valence_edge_eV": 2.62, "share_on_the_guest": 0.58}, "atoms_within_3.6_Å_of_the_guest_xyz": "N 0.78 -1.79 0.09; N 0.57 1.59 1.09; N -1.75 0.60 -0.79; Si 0.23 -0.40 -2.56; N 2.65 0.18 0.20; Si -1.30 1.26 -2.28; Si 2.39 -1.56 0.63; Si 2.20 1.38 1.47; N -0.86 -1.91 -2.17; Si 0.15 -2.79 -1.13; Si -2.82 1.19 0.32; O -0.32 2.56 -1.97; Si -0.42 2.80 1.70; N 1.82 0.34 -2.77; Si 2.85 0.89 -1.52; N -2.07 2.55 1.23; N -3.19 -0.05 1.47"}}}, "+1": {"mean_from_its_crystal_eV": {"r²SCAN": 1.54, "r²SCAN+rVV10": 1.39, "PBEsol": 1.76}, "mean_from_the_free_atom_eV": {"r²SCAN": -4.88, "r²SCAN+rVV10": -5.38, "PBEsol": -5.94, "HSE06": -4.81, "DD-PBE0": -4.82}, "r²SCAN_lowest_sites": {"cell 1": {"from_its_crystal_eV": 2.52, "charge_correction_in_that_eV": 0.3, "film's_bonds_changed": "none", "neighbours_Å": "N 2.30, N 2.35, N 2.36, O 2.45, Si 2.50, N 2.52, O 2.65", "guest's_Bader_charge_e": 1.3, "cell's_moment_μB": 2.0, "guest's_Hirshfeld_moment_μB": 1.59, "highest_filled_level": {"over_the_film's_valence_edge_eV": 0.76, "share_on_the_guest": 0.69}, "lowest_empty_level": {"over_the_film's_valence_edge_eV": 2.96, "share_on_the_guest": 0.56}, "atoms_within_3.6_Å_of_the_guest_xyz": "N -2.01 -0.35 -1.06; N 1.22 1.99 -0.28; N 1.63 0.32 1.68; O -0.98 -2.17 0.54; Si 0.31 1.44 -2.02; N 0.36 -1.45 -2.02; O -0.82 0.72 2.41; Si -1.14 -0.74 -2.60; Si 2.58 1.30 0.50; Si -2.37 -1.92 -0.34; Si 0.66 1.35 2.69; Si -3.01 1.09 -0.59; O 1.77 0.88 -2.68; Si 1.99 -1.25 2.45; N -2.50 2.25 0.67; N -0.77 0.75 -3.26; Si -1.02 -2.41 2.22; Si 1.84 -0.71 -2.85; Si 1.53 -2.73 -1.62"}, "cell 2": {"from_its_crystal_eV": 0.56, "charge_correction_in_that_eV": 0.31, "film's_bonds_changed": {"broken": {"Si–N": 1, "Si–O": 2}, "made": {"Si–Si": 1}}, "neighbours_Å": "O 1.90, O 1.98, N 2.10, N 2.73", "cell's_moment_μB": 2.0, "guest's_Hirshfeld_moment_μB": 1.68, "highest_filled_level": {"over_the_film's_valence_edge_eV": 1.11, "share_on_the_guest": 0.69}, "lowest_empty_level": {"over_the_film's_valence_edge_eV": 2.62, "share_on_the_guest": 0.64}, "atoms_within_3.6_Å_of_the_guest_xyz": "O -0.03 -0.97 1.63; O 0.10 0.27 -1.96; N 2.05 -0.41 -0.24; N -2.55 0.62 -0.76; Si 0.69 -0.83 -2.98; Si 2.79 0.28 -1.59; N -1.02 3.06 0.01; O 0.76 -2.27 -2.20; Si 3.12 -1.06 0.92; Si -0.32 -2.35 2.49; Si -3.40 -0.28 0.54; Si -2.52 2.31 -0.44; N -2.71 -0.81 2.02"}, "cell 3": {"from_its_crystal_eV": 1.55, "charge_correction_in_that_eV": 0.27, "film's_bonds_changed": {"broken": {"Si–N": 4, "Si–O": 2}, "made": {"Si–N": 2, "Si–O": 2, "Si–Si": 1}}, "neighbours_Å": "N 1.94, N 1.95, N 1.96, N 2.63, Si 2.72", "cell's_moment_μB": 0, "highest_filled_level": {"over_the_film's_valence_edge_eV": -0.51, "share_on_the_guest": 0.41}, "lowest_empty_level": {"over_the_film's_valence_edge_eV": 1.17, "share_on_the_guest": 0.65}, "atoms_within_3.6_Å_of_the_guest_xyz": "N 0.80 -1.77 0.02; N -1.64 0.60 -0.86; N 0.61 1.54 1.04; N 2.62 0.17 0.08; Si 0.29 -0.41 -2.67; Si 2.44 -1.58 0.55; Si -1.21 1.28 -2.37; Si 2.28 1.37 1.39; Si -2.76 1.21 0.24; N -0.78 -1.87 -2.24; Si 0.20 -2.80 -1.21; Si -0.37 2.81 1.63; O -0.25 2.58 -2.04; N -3.09 -0.07 1.37; N 1.87 0.33 -2.84; N -2.01 2.55 1.14; Si 2.91 0.90 -1.62"}}}, "+2": {"mean_from_its_crystal_eV": {"r²SCAN": 2.76, "r²SCAN+rVV10": 2.57, "PBEsol": 2.87}, "mean_from_the_free_atom_eV": {"r²SCAN": -3.66, "r²SCAN+rVV10": -4.19, "PBEsol": -4.83, "HSE06": -3.66, "DD-PBE0": -3.67}, "r²SCAN_lowest_sites": {"cell 1": {"from_its_crystal_eV": 3.39, "charge_correction_in_that_eV": 1.15, "film's_bonds_changed": {"broken": {"Si–O": 1}}, "neighbours_Å": "O 1.89, N 2.17, Si 2.51, N 2.52, N 2.58, O 2.68", "guest's_Bader_charge_e": 1.86, "cell's_moment_μB": 1.0, "guest's_Hirshfeld_moment_μB": 0.86, "highest_filled_level": {"over_the_film's_valence_edge_eV": -0.36, "share_on_the_guest": 0.7}, "lowest_empty_level": {"over_the_film's_valence_edge_eV": 1.12, "share_on_the_guest": 0.69}, "atoms_within_3.6_Å_of_the_guest_xyz": "O 1.25 0.84 1.14; N -2.03 -0.36 0.68; Si -1.99 1.39 0.66; N -1.55 -0.21 -1.98; N -0.96 -2.31 -0.64; O 0.88 2.26 -1.15; Si -2.37 -1.25 -0.86; O 0.25 -2.32 1.78; O 1.69 -2.03 -1.55; Si 0.88 2.04 2.21; Si 0.26 -2.68 -2.03; N -2.63 1.98 -0.83; O -0.50 1.61 2.95; Si -2.12 1.37 -2.30; Si -0.97 -3.15 1.02"}, "cell 2": {"from_its_crystal_eV": 1.45, "charge_correction_in_that_eV": 1.15, "film's_bonds_changed": {"broken": {"Si–N": 1, "Si–O": 2}, "made": {"Si–Si": 1}}, "neighbours_Å": "O 1.88, O 1.94, N 1.97, N 2.86, N 2.89", "cell's_moment_μB": 1.0, "guest's_Hirshfeld_moment_μB": 0.87, "highest_filled_level": {"over_the_film's_valence_edge_eV": -0.49, "share_on_the_guest": 0.7}, "lowest_empty_level": {"over_the_film's_valence_edge_eV": 0.88, "share_on_the_guest": 0.66}, "atoms_within_3.6_Å_of_the_guest_xyz": "O -0.22 -1.10 1.51; O -0.05 0.03 -1.93; N 1.86 -0.59 -0.25; N -2.73 0.36 -0.80; N -1.13 2.66 -0.03; Si 2.64 0.07 -1.66; Si 0.51 -1.08 -3.01; N 2.38 1.83 -1.54; Si 2.98 -1.31 0.91; O 0.58 -2.50 -2.20; Si -2.71 2.05 -0.48; O 2.00 2.68 1.00; O 2.63 -0.52 2.28; Si -0.50 -2.53 2.41"}, "cell 3": {"from_its_crystal_eV": 3.42, "charge_correction_in_that_eV": 1.06, "film's_bonds_changed": {"broken": {"Si–N": 4, "Si–O": 2}, "made": {"Si–N": 2, "Si–O": 2, "Si–Si": 1}}, "neighbours_Å": "N 1.91, N 1.94, N 1.95, N 2.62, Si 3.16", "guest's_Bader_charge_e": 2.12, "cell's_moment_μB": 1.0, "guest's_Hirshfeld_moment_μB": 0.73, "highest_filled_level": {"over_the_film's_valence_edge_eV": -1.62, "share_on_the_guest": 0.55}, "lowest_empty_level": {"over_the_film's_valence_edge_eV": 0.18, "share_on_the_guest": 0.53}, "atoms_within_3.6_Å_of_the_guest_xyz": "N 0.63 1.53 0.96; N 0.84 -1.74 -0.19; N -1.55 0.59 -1.01; N 2.62 0.16 -0.04; Si 2.47 -1.60 0.40; Si 2.31 1.35 1.28; Si -2.74 1.18 0.07; Si -1.22 1.26 -2.55; Si 0.25 -2.80 -1.40; Si 0.23 -0.48 -3.12; N -0.71 -1.87 -2.47; Si -0.36 2.82 1.49; N -3.04 -0.11 1.20; N -1.99 2.53 0.98; O -0.24 2.53 -2.27; N 1.77 0.27 -2.92; Si 2.89 0.86 -1.74"}}}, "+3": {"mean_from_its_crystal_eV": {"r²SCAN": 4.44, "r²SCAN+rVV10": 4.23, "PBEsol": 4.39}, "mean_from_the_free_atom_eV": {"r²SCAN": -1.98, "r²SCAN+rVV10": -2.53, "PBEsol": -3.31, "HSE06": -2.16, "DD-PBE0": -2.21}, "r²SCAN_lowest_sites": {"cell 1": {"from_its_crystal_eV": 4.92, "charge_correction_in_that_eV": 2.35, "film's_bonds_changed": {"broken": {"Si–O": 1}, "made": {"Si–O": 1}}, "neighbours_Å": "O 1.97, O 2.26, O 2.26, N 2.33, N 2.41, O 2.48", "guest's_Bader_charge_e": 2.04, "cell's_moment_μB": 2.0, "guest's_Hirshfeld_moment_μB": 1.62, "highest_filled_level": {"over_the_film's_valence_edge_eV": -0.54, "share_on_the_guest": 0.68}, "lowest_empty_level": {"over_the_film's_valence_edge_eV": 0.55, "share_on_the_guest": 0.72}, "atoms_within_3.6_Å_of_the_guest_xyz": "O -1.03 0.33 1.65; O 0.99 0.14 -2.03; O -1.11 1.90 -0.49; N 1.05 1.88 0.88; N 2.37 -0.31 0.30; O -0.46 -2.35 -0.65; Si 2.53 0.36 -1.34; Si 2.26 0.83 1.64; Si -0.41 2.84 0.72; Si -1.35 1.44 2.78; Si 0.82 -3.46 -0.49"}, "cell 2": {"from_its_crystal_eV": 3.18, "charge_correction_in_that_eV": 2.32, "film's_bonds_changed": {"broken": {"Si–N": 1, "Si–O": 3}, "made": {"Si–Si": 1}}, "neighbours_Å": "O 1.70, O 1.94, N 2.00, N 2.42, O 2.54, N 2.62", "cell's_moment_μB": 0, "lowest_empty_level": {"over_the_film's_valence_edge_eV": 0.58, "share_on_the_guest": 0.66}, "atoms_within_3.6_Å_of_the_guest_xyz": "O -0.82 -0.77 1.27; O -0.46 -0.67 -1.76; N 1.56 -1.25 -0.09; N -1.51 1.88 0.08; O 1.47 1.79 1.03; N 1.96 1.02 -1.41; Si 2.35 -0.75 -1.53; Si 2.66 1.94 -0.10; Si 0.10 -1.83 -2.77; N -3.24 -0.41 -0.72; Si -1.42 2.54 1.74; Si -3.15 1.23 -0.36; N -0.24 1.92 2.82; Si 2.57 -2.08 1.07; O 2.12 -1.37 2.45; O -0.60 2.49 -2.49"}, "cell 3": {"from_its_crystal_eV": 5.22, "charge_correction_in_that_eV": 2.17, "film's_bonds_changed": {"broken": {"Si–N": 5, "Si–O": 2}, "made": {"Si–N": 2, "Si–O": 2, "Si–Si": 1}}, "neighbours_Å": "N 1.93, N 1.94, N 1.96, N 1.99, N 2.50", "guest's_Bader_charge_e": 2.49, "cell's_moment_μB": 0, "lowest_empty_level": {"over_the_film's_valence_edge_eV": -0.48, "share_on_the_guest": 0.56}, "atoms_within_3.6_Å_of_the_guest_xyz": "N 0.36 1.36 1.32; N 0.49 -1.85 0.32; N -1.79 0.43 -0.68; N 1.04 0.02 -1.70; N 2.45 0.03 0.48; Si -0.13 -0.56 -2.80; Si 2.15 -1.74 0.86; Si 2.03 1.24 1.71; Si 2.58 0.70 -1.21; Si -1.56 1.23 -2.20; Si -0.03 -2.88 -0.99; N -0.98 -1.96 -2.15; O -0.60 2.48 -1.77; Si -3.02 1.00 0.38; Si -0.67 2.67 1.78; N 2.09 2.38 -1.07; N -2.30 2.36 1.30"}}}}, "doubts": ["Some of these results are doubtful; see the notes after them."], "notes_on_the_results": {"doubts": ["At charge 0 in cell 2, in r²SCAN, r²SCAN+rVV10 and PBEsol, an electron lies in the film, away from the guest.", "At charge 0 in cell 2, in HSE06 and DD-PBE0, much of the spin lies in the film, away from the guest.", "At charge 0 in cell 2, the guest binds to or undoes a flaw of the cell's own (O with 3 bonds), which may hold some of the charge, and may be rarer in a real film.", "At charge 0 in cell 3, the guest binds to or undoes a flaw of the cell's own (N with 2 bonds), which may hold some of the charge, and may be rarer in a real film.", "At charge 0, the cells' sites rank quite differently in PBEsol than in r²SCAN, so the mean there is probably too high, and its levels unsure.", "At charge +1 in cell 2, the guest binds to or undoes a flaw of the cell's own (Si with 5 bonds), which may hold some of the charge, and may be rarer in a real film.", "At charge +1 in cell 3, the guest binds to or undoes a flaw of the cell's own (N with 2 bonds), which may hold some of the charge, and may be rarer in a real film.", "At charge +1, the cells' sites rank quite differently in PBEsol than in r²SCAN, so the mean there is probably too high, and its levels unsure.", "At charge +2 in cell 2, the guest binds to or undoes a flaw of the cell's own (Si with 5 bonds), which may hold some of the charge, and may be rarer in a real film.", "At charge +2 in cell 3, the guest binds to or undoes a flaw of the cell's own (N with 2 bonds), which may hold some of the charge, and may be rarer in a real film.", "At charge +2, the cells' sites rank quite differently in PBEsol than in r²SCAN, so the mean there is probably too high, and its levels unsure.", "At charge +3 in cell 2, the guest binds to or undoes a flaw of the cell's own (Si with 5 bonds), which may hold some of the charge, and may be rarer in a real film.", "At charge +3 in cell 3, the guest binds to or undoes a flaw of the cell's own (N with 2 bonds), which may hold some of the charge, and may be rarer in a real film.", "At charge +3, the cells' sites rank quite differently in PBEsol than in r²SCAN, so the mean there is probably too high, and its levels unsure."]}, "run_times": ["the guest's starting places, by geometry alone, 3 runs: 8 to 15 s each on 4 vCPUs (AMD EPYC 9755).", "relaxations with a learned potential, and not DFT, 24 runs (111 atoms): 4 to 26 s each on one shared H100.", "relaxations at each charge, in r²SCAN at the searches' cutoff, in our DFT code, 3 runs (111 atoms): 180 to 231 s each on one H100.", "relaxations at each charge, in r²SCAN at the searches' cutoff, in our DFT code, 5 runs (111 atoms): 177 to 1,071 s each on 4 vCPUs (AMD EPYC 9755).", "single points in r²SCAN, then r²SCAN+rVV10, then PBEsol, with the search for lower states, in our DFT code, 15 runs (110 to 111 atoms): 54 to 371 s each on 8 vCPUs (AMD EPYC, AMD EPYC 9755).", "single points in HSE06, then DD-PBE0, with the search for lower states, in our DFT code, 3 runs (110 atoms): 12 to 15 s each on one H200.", "relaxations of the film with the guest taken out, in r²SCAN at the searches' cutoff, in our DFT code, 3 runs (110 atoms): 242 to 295 s each on 4 vCPUs (AMD EPYC 9755).", "single points in r²SCAN, with the search for lower states, in our DFT code, 3 runs (110 atoms): 57 to 2,292 s each on 8 vCPUs (AMD EPYC 9755).", "single points in HSE06, then DD-PBE0, with the search for lower states, in our DFT code, 12 runs (111 atoms): 26 to 41 s each on one H100.", "the free atom in r²SCAN, in our DFT code (1 atoms): 62 s on 8 vCPUs (AMD EPYC).", "the free atom in r²SCAN+rVV10, in our DFT code (1 atoms): 88 s on 8 vCPUs (AMD EPYC).", "the free atom in PBEsol, in our DFT code (1 atoms): 135 s on 8 vCPUs (AMD EPYC).", "the free atom in HSE06, in our DFT code (1 atoms): 79 s on 8 vCPUs (AMD EPYC).", "the free atom in DD-PBE0, in our DFT code (1 atoms): 81 s on 8 vCPUs (AMD EPYC).", "the guest's own crystal, relaxed in r²SCAN, in our DFT code (1 atoms): 11 s on 8 vCPUs (AMD EPYC).", "the guest's own crystal, relaxed in r²SCAN+rVV10, in our DFT code (1 atoms): 13 s on 8 vCPUs (AMD EPYC).", "the guest's own crystal, relaxed in PBEsol, in our DFT code (1 atoms): 10 s on 8 vCPUs (AMD EPYC)."]}